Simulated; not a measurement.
{"formula": "Bi2SiO5", "space_group": "Cmc2_1", "property": "pair of antisites", "of": {"defect": "Bi and Si on each other's sites", "charge": 0}, "method": {"name": "r²SCAN supercell, relaxed in a fixed cell", "program": "dft", "known_error": "It wasn't checked against measurement; in seven tests a larger cell changed it by up to 0.34 eV, and may change it by more where the two atoms aren't neighbours or leave their sites."}, "notes": ["Two nearby atoms of unlike elements, from among Bi and Si, were exchanged in a supercell of 96 atoms that repeats every 10.7 Å, and all atoms were relaxed in the fixed cell.", "Only the neutral defect was calculated, though in a crystal with a gap a charged one may cost less.", "The values leave out spin–orbit coupling.", "The remaining notes are on the crystal's structure and ground state.", "With spin–orbit coupling a gap in r²SCAN is usually too narrow, so it needn't be nearer the real one than the gap without."], "values": {"energy_to_exchange_two_nearby_atoms_eV": 2.32}, "structure": {"cell": {"a": 15.236, "b": 5.49, "c": 5.34}, "sites": [["Bi", "8b", 0.1654, 0.2186, 0], ["Si", "4a", 0, 0.3223, 0.4382], ["O", "4a", 0, 0.4777, 0.7036], ["O", "8b", 0.0909, 0.1741, 0.4179], ["O", "8b", 0.2512, 0.4864, 0.2248]], "relaxed_in": "r²SCAN", "starting_structure": "a calculated one from the Materials Project"}, "ground_state": {"method": "r²SCAN", "program": "dft", "energy_above_hull_meV_per_atom": 11, "magnetic_order": "none"}, "notes_on_the_results": {"notes": ["The cheapest pair is Bi–Si (3.49 Å), whose exchange takes 2.32 eV.", "The mean distance to the atoms that were nearest to each site goes from 2.24 to 1.66 Å with Si on Bi's site (3 O) and from 1.63 to 2.16 Å with Bi on Si's site (4 O, which end at 2.05 to 2.26 Å). The distances that shorten by 0.4 Å or more, to under 3.6 Å, are 1 O–Si from 2.52 to 1.59 Å, 3 O–Si from 2.24 to 1.66 Å, 1 Bi–Si from 3.73 to 3.28 Å, 1 Bi–O from 3.30 to 2.89 Å, 1 Bi–O from 3.55 to 2.95 Å, 1 O–Si from 4.02 to 3.09 Å and 9 more, which may include new bonds. Besides, 1 Si, 1 Bi and 2 O move by 0.6 to 1.9 Å.", "The crystal's gap in r²SCAN is 3.31 eV, and the swap leaves no level deep in it, and no free electrons or holes.", "A learned potential (PET-OMat) gave DFT its first guesses, and found no other low minimum by pushing the atoms around this pair, leaving aside any in which it goes back. Also relaxed: Bi–Si (3.91 Å), 0.39 eV higher. Further pairs were relaxed only with that potential, which puts Bi–Si (3.58 Å) and Bi–Si (3.96 Å) higher, though it can misrank them.", "The remaining notes are on the crystal's structure and ground state.", "Without spin–orbit coupling, a wide gap in r²SCAN of an oxide of Bi is typically within about 10% of the measured edge of absorption."]}, "run_times": {"this_property": ["The learned potential PET-OMat, relaxations of a supercell with an antisite pair (96 atoms, 4 defect positions): 4.2 min on 16 vCPUs (AMD EPYC).", "r²SCAN relaxation in a fixed cell, 3 runs (96 atoms, 4 k-points): from 29 s (6 steps) to 37 s (8 steps) on 16 vCPUs (AMD EPYC), summing to 1.7 min.", "r²SCAN single point, 5 runs (96 atoms): from 33 s (4 k-points, spin-polarised) to 63 s (16 k-points) on 16 vCPUs (AMD EPYC), summing to 3.5 min.", "r²SCAN single point, 2 runs (16 atoms): 8 s (24 k-points) and 15 s (96 k-points) on 4 vCPUs (AMD EPYC).", "Together these used 2.5 vCPU-hours.", "Its runs, timed or not, include those on the perfect crystal."]}}